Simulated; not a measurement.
{"formula": "SeS", "space_group": "Fddd", "property": "band gap", "method": {"name": "HSE06, without phonons or spin–orbit coupling, but for the values that name the coupling", "program": "dft", "known_error": "In our tests on 150 semiconductors to which it gave 1 to 4 eV, HSE06 missed the measured gap by 0.3 eV on average, and was up to about 1 eV too narrow in ionic ones."}, "notes": ["HSE06's band edges were sought on its k-mesh, at points where the ground state's bands lie at or near their edges, and where its own levels pointed to a narrower gap. So a place that symmetry doesn't fix is usually taken from those bands, and is only rough.", "Coordinates of k are in the reciprocal axes of the conventional cell."], "structure": {"origin_choice": 2, "cell": {"a": 5.032, "b": 11.801, "c": 19.114}, "sites": [["Se", "16g", 0.125, 0.125, 0.3066], ["S", "16f", 0.125, 0.2699, 0.125]], "relaxed_in": "r²SCAN+rVV10", "starting_structure": "a calculated one from the Alexandria database"}, "values": {"band_gap_eV": 2.01, "gap_type": "indirect", "valence_top_at": "Γ", "conduction_bottom_at": "near k = (0, 0.48, 0)", "least_direct_gap_eV": 2.14, "least_direct_gap_at": "near k = (0, 0.3, 0)", "band_gap_with_spin_orbit_eV": 2.01}, "ground_state": {"method": "r²SCAN+rVV10", "program": "dft", "energy_above_hull_meV_per_atom": 134, "band_gap_eV": 1.3, "magnetic_order": "none"}, "notes_on_the_results": {"notes": ["At their nearest, the two edges' k-points lie 0.26 Å⁻¹ apart.", "Spin–orbit coupling doesn't change the gap in r²SCAN on this structure, and so is taken not to change HSE06's.", "The remaining notes are on the crystal's structure and ground state.", "Another structure of this formula, one built by analogy with a form of TeSe, in space group P1, lies 92 meV per atom below the crystal."]}, "run_times": {"this_property": ["HSE06 single point with band energies (8 atoms, 81 k-points, bands at 6 k-points): 21 s on 16 vCPUs (AMD EPYC).", "r²SCAN single point, 2 runs (8 atoms): 8 s (48 k-points) and 17 s (160 k-points) on 4 vCPUs (AMD EPYC).", "r²SCAN single point with band energies, 2 runs (8 atoms, 48 k-points): 11 s (bands at 22 k-points) and 20 s (bands at 72 k-points) on 4 vCPUs (AMD EPYC).", "r²SCAN+SOC single point with band energies (8 atoms, 48 k-points, with a search for the band edges over many further k-points): 10 s on 16 vCPUs (AMD EPYC).", "Together these used 12 vCPU-minutes.", "Of these, the runs added for a study of the band edges with spin–orbit coupling (methods run: r²SCAN, r²SCAN+SOC) used 6.4 vCPU-minutes.", "A calculation may also rest on runs that weren't added for it."]}}